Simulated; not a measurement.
{"material": "amorphous La₀.₆Al₀.₄O₁.₅ on monolayer MoS₂", "family": "amorphous insulators on monolayer channels", "design": {"channel": "MoS2", "host": "La", "guest": "Al", "share": 0.4, "nitrogen": 0}, "what": "one periodic stack of amorphous La₀.₆Al₀.₄O₁.₅ and monolayer MoS₂, with two interfaces", "formula": "Al18La26Mo12H8O70S24", "method": "A stack is periodic, with one perfect trigonal prismatic sheet of 12 formula units between the two faces of a film of the insulator. The film was melted and quenched alone by the learned potential PET-MAD, with every mass set to 25 u, and four hydrogens on each face, which extra anions balance (two H₂O in an oxide). Restraints kept it within 21 Å, the anions apart, and each hydrogen on an anion near its face. That potential, with D3's dispersion, laid the sheet on the film and set the stack's height. Then r²SCAN+rVV10 relaxed its atoms for up to about eight steps at Γ, and r²SCAN at one other k-point lined up the sheet and the film's middle by the potentials at their atoms. The insulator's edges are medians over 6 cells of the glass alone, which PET-MAD quenched and r²SCAN relaxed. They are from PBE0 with 1/ε∞ of exact exchange, in one snapshot of PET-MAD's zero-point and 300 K vibrations. The sheet is cut from the 2H crystal, as r²SCAN+rVV10 relaxes that. Its edges are the free sheet's in HSE06, each moved as spin–orbit coupling moves r²SCAN's. The code is our DFT code, but for the crystal, the spin–orbit shifts and the glass's ε∞, which are VASP's.", "check_against_measurements": {"summary": "This method failed its check, against 20 barriers for holes by photoemission on MoS₂ and WS₂ of one or more layers. A change of insulator was 1.31 eV off (root mean square), where 0.5 was allowed and predicting no change gives 1.28. The values were 1.0 eV off, and the worst, one each of TiO₂ and ZnO, 2.5 eV. Three changes of channel on silica were 0.95 eV off, against 0.57. Six conduction edges by internal photoemission were from 0.4 eV too low to 1.4 eV too high. These figures are from before hydrogen was tethered to the anions in the melt. The channel's gap, which the barrier for electrons subtracts, is unchecked, as are the density, the permittivity and the bonds.", "properties": {}}, "caveats": ["The barriers rest on the dipoles of the film's faces, which the potential and the assumed amount of hydrogen set, and the standard errors leave that out. The potential feels no long-range field, and nothing keeps a film unpolarised. So a stack's barriers are for the film's middle, between faces whose own can differ by 2 eV. An insulator that is grown on a sheet may meet it quite differently, and its screening of the sheet's gap isn't included.", "A stack has a gap if r²SCAN gives it over 0.3 eV at its one k-point. The others are averaged in, and the mean is unsound if they are the majority.", "By our own rule, a cell is partly crystallised if its cations' strongest Bragg peak is over half a perfect crystal's. Glassy ones have 0.15 to 0.4 of it, and some lie between.", "The hybrid's gaps of these glasses can miss those of real films by about 2 eV either way. Silica's is 9.9 eV against a measured 8.9 (Afanas'ev and Stesmans, 2000).", "The quick quench leaves defects in some films, such as molecules of water, or silicon with under four anions."], "this_stack": {"electron_barrier_ev": 3.589, "hole_barrier_ev": 0.29, "r2scan_gap_at_one_k_point_ev": 1.342}, "mean_of_all_stacks": {"electron_barrier_ev": 3.421, "hole_barrier_ev": 0.458, "percent_with_a_gap": 100.0}, "partly_crystallised": false, "strongest_bragg_peak_of_the_cations": 0.204, "closest_pair_across_without_hydrogen": {"atoms": "S–O", "angstrom": 2.93}, "hydrogens_on_no_anion": 0, "oxygens_with_two_or_more_hydrogens": 0, "quench_ps": 14.1, "structure_from_learned_potential": {"lattice_angstrom": [[11.0, 0.0, 0.0], [-5.5, 9.526, 0.0], [0.0, 0.0, 25.064]], "sites_fractional": [["Mo", 0.1568, 0.6494, 0.0544], ["S", 0.8236, 0.3172, 0.9915], ["S", 0.8218, 0.3139, 0.1158], ["Mo", 0.3239, 0.9826, 0.054], ["S", 0.9878, 0.6513, 0.9943], ["S", 0.9895, 0.6476, 0.117], ["Mo", 0.1534, 0.1462, 0.0539], ["S", 0.8242, 0.8151, 0.9933], ["S", 0.8199, 0.8156, 0.1166], ["Mo", 0.3229, 0.4835, 0.0526], ["S", 0.9894, 0.1488, 0.9911], ["S", 0.9885, 0.1497, 0.1158], ["Mo", 0.4896, 0.8158, 0.0525], ["S", 0.1553, 0.4814, 0.9924], ["S", 0.1565, 0.4818, 0.1154], ["Mo", 0.4919, 0.3142, 0.0532], ["S", 0.1545, 0.9796, 0.993], ["S", 0.1593, 0.984, 0.117], ["Mo", 0.6551, 0.6471, 0.0535], ["S", 0.3226, 0.3129, 0.9931], ["S", 0.3233, 0.317, 0.1131], ["Mo", 0.8227, 0.9835, 0.0538], ["S", 0.4902, 0.6483, 0.9901], ["S", 0.4883, 0.6482, 0.1141], ["Mo", 0.6561, 0.1493, 0.0527], ["S", 0.3213, 0.8158, 0.9914], ["S", 0.3251, 0.8165, 0.1157], ["Mo", 0.8217, 0.4809, 0.0544], ["S", 0.4883, 0.1472, 0.9907], ["S", 0.491, 0.149, 0.1155], ["Mo", 0.9901, 0.8166, 0.0562], ["S", 0.6571, 0.4819, 0.9913], ["S", 0.655, 0.4814, 0.116], ["Mo", 0.9884, 0.3149, 0.0536], ["S", 0.6573, 0.983, 0.9908], ["S", 0.655, 0.9831, 0.1148], ["O", 0.5198, 0.7775, 0.7992], ["Al", 0.3501, 0.7451, 0.7876], ["La", 0.7326, 0.4343, 0.7893], ["O", 0.9394, 0.9655, 0.4865], ["La", 0.8619, 0.4185, 0.6537], ["La", 0.0259, 0.7875, 0.8605], ["O", 0.1832, 0.0206, 0.866], ["Al", 0.0639, 0.5085, 0.8323], ["O", 0.9644, 0.3095, 0.4554], ["O", 0.5094, 0.4317, 0.4255], ["Al", 0.6936, 0.4879, 0.4201], ["O", 0.586, 0.8394, 0.3242], ["O", 0.7928, 0.551, 0.5915], ["O", 0.2378, 0.8492, 0.5757], ["O", 0.9853, 0.7908, 0.3016], ["Al", 0.164, 0.4287, 0.2967], ["O", 0.3432, 0.2443, 0.228], ["Al", 0.9205, 0.2558, 0.7639], ["O", 0.2763, 0.8445, 0.8081], ["La", 0.8119, 0.8348, 0.2684], ["La", 0.1345, 0.8091, 0.7231], ["O", 0.4839, 0.341, 0.7882], ["La", 0.5263, 0.6081, 0.3603], ["La", 0.3598, 0.1878, 0.4177], ["O", 0.1877, 0.2344, 0.467], ["Al", 0.6438, 0.0978, 0.5775], ["O", 0.729, 0.4983, 0.7046], ["O", 0.111, 0.4537, 0.36], ["O", 0.1544, 0.0552, 0.3665], ["O", 0.355, 0.8208, 0.4775], ["La", 0.0355, 0.2056, 0.3897], ["O", 0.9914, 0.8542, 0.7788], ["O", 0.4003, 0.6351, 0.4295], ["O", 0.8489, 0.0804, 0.6513], ["O", 0.0261, 0.0036, 0.2333], ["O", 0.603, 0.7612, 0.5028], ["O", 0.6974, 0.6196, 0.8248], ["O", 0.8018, 0.8475, 0.5819], ["Al", 0.2311, 0.5085, 0.7394], ["Al", 0.5009, 0.8039, 0.4604], ["O", 0.2763, 0.3449, 0.8744], ["O", 0.6065, 0.2024, 0.8414], ["O", 0.0484, 0.6777, 0.3997], ["O", 0.7337, 0.4403, 0.4807], ["Al", 0.5656, 0.9182, 0.2638], ["O", 0.287, 0.6833, 0.7185], ["O", 0.0741, 0.3593, 0.7252], ["O", 0.767, 0.2916, 0.5582], ["O", 0.044, 0.6591, 0.651], ["O", 0.0408, 0.2489, 0.2879], ["O", 0.4062, 0.238, 0.3226], ["O", 0.3757, 0.2977, 0.6708], ["Al", 0.7289, 0.9046, 0.6315], ["La", 0.6026, 0.0387, 0.705], ["Al", 0.4283, 0.374, 0.2781], ["O", 0.5281, 0.1368, 0.402], ["O", 0.7577, 0.0604, 0.5325], ["La", 0.4675, 0.542, 0.8338], ["La", 0.2582, 0.6417, 0.6079], ["O", 0.3295, 0.4483, 0.3021], ["La", 0.3712, 0.0911, 0.8127], ["O", 0.2381, 0.5623, 0.8094], ["O", 0.103, 0.9516, 0.6588], ["La", 0.4243, 0.5016, 0.5138], ["O", 0.0779, 0.5964, 0.8921], ["La", 0.0686, 0.1415, 0.6752], ["Al", 0.8631, 0.1978, 0.2836], ["La", 0.6088, 0.2202, 0.3153], ["La", 0.5868, 0.5401, 0.6463], ["O", 0.1467, 0.5548, 0.2588], ["La", 0.1585, 0.5758, 0.4418], ["La", 0.7694, 0.8281, 0.7732], ["O", 0.7943, 0.1515, 0.3536], ["O", 0.4615, 0.9948, 0.2731], ["La", 0.994, 0.7887, 0.5914], ["La", 0.9505, 0.5545, 0.32], ["O", 0.5972, 0.5194, 0.2845], ["Al", 0.3626, 0.3182, 0.7387], ["O", 0.9699, 0.3253, 0.8288], ["La", 0.3761, 0.1255, 0.6216], ["O", 0.2072, 0.1742, 0.7621], ["O", 0.8592, 0.9472, 0.3557], ["O", 0.9881, 0.5895, 0.7954], ["O", 0.642, 0.9484, 0.4289], ["O", 0.6081, 0.1774, 0.6381], ["La", 0.2166, 0.0158, 0.2823], ["Al", 0.7128, 0.9681, 0.366], ["O", 0.212, 0.5093, 0.5243], ["O", 0.8797, 0.9134, 0.8677], ["Al", 0.1188, 0.0829, 0.5084], ["La", 0.9762, 0.8401, 0.4038], ["La", 0.7174, 0.2036, 0.4555], ["La", 0.008, 0.2803, 0.5462], ["O", 0.8967, 0.0854, 0.7663], ["O", 0.5853, 0.9339, 0.6181], ["O", 0.8312, 0.3355, 0.2727], ["O", 0.3876, 0.023, 0.7142], ["O", 0.6882, 0.7861, 0.6848], ["O", 0.5211, 0.3674, 0.5652], ["O", 0.1252, 0.1405, 0.5741], ["La", 0.0688, 0.1414, 0.8394], ["Al", 0.33, 0.935, 0.5173], ["O", 0.5578, 0.7886, 0.2199], ["Al", 0.7701, 0.9063, 0.5199], ["O", 0.7548, 0.4097, 0.3743], ["O", 0.4295, 0.5792, 0.5991], ["O", 0.2192, 0.0006, 0.4912], ["O", 0.7808, 0.2655, 0.7355], ["O", 0.3762, 0.4845, 0.7416], ["O", 0.749, 0.6587, 0.3972], ["O", 0.0624, 0.4188, 0.6177], ["O", 0.4962, 0.0747, 0.537], ["Al", 0.6947, 0.4078, 0.5482], ["O", 0.7513, 0.0353, 0.2541], ["H", 0.1389, 0.5489, 0.2206], ["H", 0.4762, 0.6971, 0.2176], ["H", 0.0358, 0.0922, 0.2224], ["H", 0.3313, 0.2622, 0.1912], ["H", 0.6562, 0.1772, 0.8665], ["H", 0.8229, 0.8976, 0.8989], ["H", 0.1163, 0.5803, 0.9239], ["H", 0.2911, 0.3217, 0.9102]]}, "structure_after_r2scan": {"lattice_angstrom": [[11.0, 0.0, 0.0], [-5.5, 9.526, 0.0], [0.0, 0.0, 25.064]], "sites_fractional": [["Mo", 0.1072, 0.6024, 0.0589], ["S", 0.7749, 0.2706, 0.9959], ["S", 0.7738, 0.268, 0.1209], ["Mo", 0.2745, 0.9363, 0.0583], ["S", 0.9398, 0.6027, 0.9972], ["S", 0.9407, 0.6015, 0.122], ["Mo", 0.1051, 0.1001, 0.0579], ["S", 0.7742, 0.7684, 0.9971], ["S", 0.7735, 0.7696, 0.1218], ["Mo", 0.2737, 0.4367, 0.0575], ["S", 0.9397, 0.1023, 0.9957], ["S", 0.9407, 0.1028, 0.1208], ["Mo", 0.4425, 0.7698, 0.0588], ["S", 0.1067, 0.4361, 0.9959], ["S", 0.1077, 0.4356, 0.1208], ["Mo", 0.441, 0.2685, 0.0579], ["S", 0.1056, 0.9328, 0.9961], ["S", 0.1089, 0.9366, 0.1212], ["Mo", 0.6068, 0.6015, 0.0591], ["S", 0.2727, 0.2672, 0.9964], ["S", 0.2715, 0.2691, 0.1184], ["Mo", 0.774, 0.9365, 0.0587], ["S", 0.4423, 0.6033, 0.9958], ["S", 0.4393, 0.6012, 0.1206], ["Mo", 0.6079, 0.1028, 0.0576], ["S", 0.2758, 0.7698, 0.9972], ["S", 0.2754, 0.7699, 0.1211], ["Mo", 0.7738, 0.4356, 0.0591], ["S", 0.4405, 0.1022, 0.9954], ["S", 0.442, 0.1025, 0.1203], ["Mo", 0.9408, 0.7686, 0.0597], ["S", 0.608, 0.4362, 0.9962], ["S", 0.606, 0.4341, 0.1213], ["Mo", 0.9407, 0.2692, 0.0583], ["S", 0.6082, 0.9356, 0.9956], ["S", 0.608, 0.9381, 0.1205], ["O", 0.5461, 0.798, 0.8017], ["Al", 0.3775, 0.7675, 0.7884], ["La", 0.7584, 0.4537, 0.7858], ["O", 0.947, 0.957, 0.4912], ["La", 0.8796, 0.4361, 0.6491], ["La", 0.0346, 0.8055, 0.8572], ["O", 0.2041, 0.0423, 0.8679], ["Al", 0.0911, 0.5368, 0.8337], ["O", 0.9766, 0.3302, 0.4465], ["O", 0.5078, 0.4391, 0.4204], ["Al", 0.6902, 0.4956, 0.4145], ["O", 0.5983, 0.8452, 0.3234], ["O", 0.8114, 0.5704, 0.5886], ["O", 0.2542, 0.8548, 0.575], ["O", 0.9836, 0.7952, 0.2914], ["Al", 0.1766, 0.4401, 0.2897], ["O", 0.3728, 0.2216, 0.2243], ["Al", 0.9507, 0.2839, 0.7643], ["O", 0.3004, 0.8637, 0.8085], ["La", 0.8276, 0.8637, 0.2686], ["La", 0.1608, 0.8292, 0.7213], ["O", 0.5098, 0.3646, 0.7895], ["La", 0.509, 0.5949, 0.3522], ["La", 0.3564, 0.1878, 0.4193], ["O", 0.1801, 0.2332, 0.466], ["Al", 0.6626, 0.1147, 0.5753], ["O", 0.7464, 0.5142, 0.7028], ["O", 0.1777, 0.4573, 0.3594], ["O", 0.1509, 0.033, 0.3713], ["O", 0.3687, 0.8356, 0.474], ["La", 0.0447, 0.2162, 0.3861], ["O", 0.0175, 0.881, 0.777], ["O", 0.4269, 0.6593, 0.4248], ["O", 0.8626, 0.0796, 0.6624], ["O", 0.0487, 0.0394, 0.2397], ["O", 0.6181, 0.7799, 0.5023], ["O", 0.7361, 0.6496, 0.8265], ["O", 0.8088, 0.8545, 0.5862], ["Al", 0.2598, 0.531, 0.7412], ["Al", 0.519, 0.8235, 0.4583], ["O", 0.3098, 0.3739, 0.8797], ["O", 0.6308, 0.1945, 0.8228], ["O", 0.0473, 0.6789, 0.3915], ["O", 0.7433, 0.4736, 0.4769], ["Al", 0.565, 0.9198, 0.2642], ["O", 0.313, 0.7042, 0.7197], ["O", 0.1069, 0.3791, 0.7265], ["O", 0.78, 0.3107, 0.5507], ["O", 0.064, 0.6752, 0.6505], ["O", 0.0377, 0.2659, 0.2812], ["O", 0.3755, 0.2364, 0.3238], ["O", 0.399, 0.3176, 0.6708], ["Al", 0.7398, 0.9144, 0.636], ["La", 0.6315, 0.0694, 0.7063], ["Al", 0.4236, 0.3606, 0.2708], ["O", 0.5266, 0.1455, 0.3986], ["O", 0.7809, 0.0784, 0.5335], ["La", 0.5008, 0.5646, 0.8322], ["La", 0.2712, 0.6521, 0.6062], ["O", 0.3417, 0.4628, 0.2725], ["La", 0.3873, 0.1063, 0.8095], ["O", 0.2646, 0.5854, 0.8112], ["O", 0.1298, 0.9742, 0.6571], ["La", 0.4426, 0.5214, 0.5114], ["O", 0.1002, 0.6208, 0.8949], ["La", 0.0939, 0.1696, 0.6715], ["Al", 0.8574, 0.2096, 0.2798], ["La", 0.5975, 0.2314, 0.312], ["La", 0.6059, 0.5601, 0.6447], ["O", 0.1395, 0.5701, 0.2651], ["La", 0.1801, 0.594, 0.4335], ["La", 0.7944, 0.8596, 0.7717], ["O", 0.7948, 0.1611, 0.3486], ["O", 0.4568, 0.9917, 0.2742], ["La", 0.0138, 0.8082, 0.5917], ["La", 0.9178, 0.5623, 0.3146], ["O", 0.5996, 0.4748, 0.286], ["Al", 0.3888, 0.3403, 0.7388], ["O", 0.9944, 0.3542, 0.8295], ["La", 0.3996, 0.1441, 0.6215], ["O", 0.2344, 0.197, 0.7631], ["O", 0.8711, 0.9648, 0.356], ["O", 0.0122, 0.6135, 0.7963], ["O", 0.6563, 0.9729, 0.4283], ["O", 0.6364, 0.2011, 0.6358], ["La", 0.2194, 0.0008, 0.2864], ["Al", 0.7199, 0.9801, 0.3652], ["O", 0.2277, 0.5286, 0.5182], ["O", 0.9036, 0.941, 0.871], ["Al", 0.1241, 0.0884, 0.5099], ["La", 0.9681, 0.8372, 0.4077], ["La", 0.728, 0.2257, 0.4498], ["La", 0.0261, 0.3014, 0.5385], ["O", 0.9192, 0.1119, 0.7722], ["O", 0.6071, 0.9556, 0.6187], ["O", 0.8195, 0.3422, 0.2674], ["O", 0.4092, 0.0441, 0.7124], ["O", 0.691, 0.7909, 0.6879], ["O", 0.537, 0.3854, 0.5621], ["O", 0.1296, 0.156, 0.5734], ["La", 0.0968, 0.1674, 0.8398], ["Al", 0.3452, 0.945, 0.5176], ["O", 0.5459, 0.7817, 0.2211], ["Al", 0.7829, 0.9177, 0.5245], ["O", 0.7513, 0.4044, 0.3752], ["O", 0.4429, 0.5922, 0.5964], ["O", 0.2323, 0.0135, 0.4962], ["O", 0.8187, 0.2985, 0.7319], ["O", 0.4049, 0.5075, 0.7421], ["O", 0.7479, 0.6571, 0.3806], ["O", 0.0769, 0.424, 0.6151], ["O", 0.5109, 0.0854, 0.5366], ["Al", 0.7112, 0.4306, 0.5441], ["O", 0.7481, 0.0437, 0.2501], ["H", 0.1298, 0.5736, 0.2271], ["H", 0.4703, 0.687, 0.2269], ["H", 0.0587, 0.1326, 0.2429], ["H", 0.3355, 0.2265, 0.1902], ["H", 0.6903, 0.1716, 0.8436], ["H", 0.8277, 0.912, 0.8959], ["H", 0.175, 0.642, 0.9195], ["H", 0.334, 0.3241, 0.9055]]}, "definitions": "The barrier for holes is the channel's valence edge less the insulator's, and that for electrons is the insulator's conduction edge less the channel's. By our own rule, the glass's valence edge passes over one filled level for every 20 anions, which in oxides usually puts it 0.2 to 0.7 eV under the highest, and with nitrogen can put it further. Its conduction edge passes over up to as many empty levels that are spread over fewer than ten atoms.", "run_times": ["r²SCAN and HSE06 on the channel in our DFT code, 2 runs (3 to 12 atoms): 8 to 30 s each on 16 vCPUs (AMD EPYC, Intel Xeon).", "melt, quench and vibrations of the glass with PET-MAD, 6 runs (100 atoms): 806 to 864 s each on 4 vCPUs (Intel Xeon).", "r²SCAN relaxation of the glass in our DFT code, 6 runs (100 atoms): 93 to 363 s each on 16 vCPUs (AMD EPYC, Intel Xeon).", "levels of the glass in our DFT code, once with HSE06 and twice with dielectric-dependent PBE0, 6 runs (100 atoms): 216 to 385 s each on 16 vCPUs (AMD EPYC).", "melt and quench of the film with PET-MAD, 16 runs (122 atoms): 1,519 to 2,433 s each on 4 vCPUs (AMD EPYC).", "relaxation of the sheet on the film with PET-MAD and D3, 16 runs (158 atoms): 473 to 673 s each on 4 vCPUs (AMD EPYC).", "r²SCAN+rVV10 relaxation of the stack in our DFT code, 16 runs (158 atoms): 81 to 330 s each on 16 vCPUs (AMD EPYC, Intel Xeon)."]}